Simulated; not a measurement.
{"formula": "Ca2AgGe", "space_group": "P4/mmm", "property": "optical response and colour of a metal", "method": {"name": "r²SCAN", "program": "dft", "known_error": "In our tests on 21 metals, its reflectance near 633 nm missed the measured one by 4 percentage points in the median, but by 19 to 28 in copper, TiN and AuAl₂, and in an earlier test by 38 in VN."}, "notes": ["The spectrum is that of independent particles, without local fields or spin–orbit coupling. The free electrons' damping isn't calculated, but taken as 0.1 eV. The transitions between bands are smeared by 0.1 eV, and their lifetimes, which would smooth peaks and dips, are left out.", "A reflectance is a flat surface's at normal incidence, and the colour is that of its mirror reflection in daylight. They and ε are means over polarisations. The film is free-standing and has that mean ε, and the sunlight is AM1.5G. The sphere is far smaller than the wavelength, and a value for a range is a mean over photon energy.", "r²SCAN puts the filled d bands of Ag too high, so any transitions from them begin too low, in a true metal by some tenths of an eV.", "The lowest plasmon is taken as the first energy at which ε₁ rises through zero with an ε₂ under 2, or under 5 if that zero is sharp. The strongest peak of energy loss can lie far higher. Over 8 eV ε₁ often grazes zero, so the plasmon can be many eV wide, and another zero could have counted. Its energy hasn't been tested against measurement."], "caution": "The crystal's structure or ground state is in some doubt; see the notes after the results.", "values": {"unscreened_plasma_energy_of_free_electrons_eV": 3.9, "least_unscreened_plasma_energy_over_polarisations_eV": 2.78, "polarisation_of_plasmon_and_onset": "along c", "lowest_plasmon_eV": 11.54, "interband_onset_eV": null, "reflectance_percent": {"450 nm": 48, "550 nm": 55, "633 nm": 59, "650 nm": 60}, "permittivity_at_633_nm": {"ε1": -6.8, "ε2": 12}, "interband_ε2": {"0.5 eV": 33, "0.75 eV": 22, "1 eV": 39, "1.25 eV": 37, "1.5 eV": 21, "2 eV": 11, "3 eV": 7.3, "5 eV": 4.1}, "plasmonic_quality_−ε1/ε2_at_633_nm": 0.58, "colour_CIELAB": {"L*": 79, "a*": 1, "b*": 7, "C*": 7}, "sunlight_absorbed_by_an_opaque_piece_percent": 38, "daylight_through_a_10_nm_film_percent": 38, "width_of_hyperbolic_range_eV": 0.18, "absorption_of_a_small_sphere_in_water_um2_per_um3": {"400 to 700 nm": 28, "700 to 1350 nm": 4.9}, "mean_interband_ε2_from_800_to_2500_nm": 31}, "structure": {"cell": {"a": 5.247, "c": 3.491}, "sites": [["Ca", "2e", 0, 0.5, 0.5], ["Ag", "1a", 0, 0, 0], ["Ge", "1c", 0.5, 0.5, 0]], "relaxed_in": "r²SCAN", "starting_structure": "a calculated one from the Alexandria database"}, "ground_state": {"method": "r²SCAN", "program": "dft", "energy_above_hull_meV_per_atom": 76, "magnetic_order": "none"}, "notes_on_the_results": {"notes": ["The free electrons' plasma energy is 3.90 eV (2.8 across c and 5.5 along c). The plasmon is given for light polarised along c, where the crystal conducts best. That polarisation's ε₁ first rises through zero at 4.94 eV, but with an ε₂ of 3.6 that is too damped to count as a plasmon. With such a loss a zero counts only if its width is under a fifth of its energy, and this one's width is 3.27 eV. The lowest zero that is sharp, or has little loss, is the plasmon at 11.54 eV.", "Up to 8 eV, the mean ε₂ of the transitions between bands has a local peak of 47 at 1.1 eV. For light polarised along c, the ε₂ of the transitions between bands is already over 1 at 0.3 eV, the lowest energy that is looked at, so no onset is given. A clear window, in which it stays under 1 just above the plasmon, is looked for only where the plasmon lies under 5 eV.", "At 633 nm, by axis, ε is −8.5 + 13i across c and −3.3 + 9.6i along c. Depending on the polarisation, it reflects 63% across c and 50% along c, a contrast of 13 points.", "The absorption of a small sphere of it in water has no strong, clear peak between 0.5 and 5 eV, but rises to 89 μm² per μm³ by 5 eV. The sphere's plasmon needs ε₁ near −3.5 and a small ε₂.", "From 0.73 eV to 0.91 eV the crystal is hyperbolic: ε₁ is negative for one polarisation and positive for another, and in both larger in size than ε₂. The loss matters least at 0.80 eV, where ε is 28 + 23i across c and −50 + 29i along c. Its lower end is set by the positive ε₁, and just beyond it ε is 20 + 20i across c. Its upper end is set by the positive ε₁, and just beyond it ε is 36 + 37i across c.", "The remaining notes are on the crystal's structure and ground state.", "Another structure of this formula, one from the Materials Project in space group Fm-3m, lies 29 meV per atom below the crystal."]}, "run_times": {"this_property": ["r²SCAN single point with independent-particle optics (4 atoms, 576 k-points, 288-point k-mesh for the optics, 66 bands, k·p interpolation between the k-points): 47 s on 4 vCPUs (Intel Xeon)."]}}